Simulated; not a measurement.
{"formula": "Cs2PoBr6", "space_group": "Fm-3m", "property": "Seebeck coefficient against doping and temperature", "of": {"carriers": "electrons"}, "method": {"name": "Boltzmann equation at a constant relaxation time, on r²SCAN's bands with spin–orbit coupling and without rVV10", "program": "The DFT code and BoltzTraP2 26.3.1", "known_error": "In our only tests with gaps over 1 eV in r²SCAN, on three oxides and TiCoSb, whose gaps reach 2.2 eV, it fell short of all 14 measured coefficients, typically by a third."}, "notes": ["BoltzTraP2 interpolated the bands from 40 k-points that symmetry leaves distinct, and misses further points near the edges by about 2 meV.", "Each mass is that of one parabolic band with as many electrons and the same conductivity or Seebeck coefficient.", "While one sign of carrier conducts, the coefficient depends on how the relaxation time changes with energy, and not on its length. The second set of values has scattering in proportion to the density of states, which in doped crystals missed measurements by more, nearly always falling short, and sometimes had the wrong sign.", "The highest power factor is sought among the dopings of 10¹⁷ to 10²¹ per cm³ that give the coefficient the carriers' own sign, and leave the Fermi level within 0.5 eV of the gap.", "Doping only moves the Fermi level in the static crystal's bands, which is crude at 10²¹ per cm³. Phonon drag and polarons are left out, and whether the crystal can be so doped or so heated isn't calculated.", "The remaining notes are on the crystal's structure and ground state.", "Nearly all the compounds of Po from which the hull is built are copies of like elements' compounds, so a missing competing phase is likelier than usual.", "Without spin–orbit coupling, the gap in r²SCAN+rVV10 of a compound of Pb, Bi or Po can be far wider than the real one, as it is in PbTe and Bi₂Te₃.", "With spin–orbit coupling a gap in r²SCAN+rVV10 is usually too narrow, so it needn't be nearer the real one than the gap without."], "values": {"net_doping_per_cm3": [1e+18, 1e+19, 1e+20, 1e+21], "seebeck_coefficient_microvolt_per_K": {"300 K": [-565, -372, -209, -73], "600 K": [-683, -486, -291, -102], "900 K": [-714, -516, -318, -114]}, "seebeck_coefficient_with_scattering_by_density_of_states_microvolt_per_K": {"300 K": [-450, -256, -89, -42], "600 K": [-582, -385, -197, -58], "900 K": [-646, -448, -254, -76]}, "conductivity_over_relaxation_time_1e18_per_ohm_m_s": {"300 K": [0.019, 0.19, 1.8, 14], "600 K": [0.014, 0.14, 1.4, 11], "900 K": [0.011, 0.11, 1.0, 8.3]}, "fermi_level_above_the_conduction_band_bottom_eV": {"300 K": [-0.1, -0.03, 0.04, 0.14], "600 K": [-0.27, -0.15, -0.03, 0.12], "900 K": [-0.48, -0.3, -0.12, 0.09]}, "conductivity_mass_in_electron_masses": {"300 K": [1.4, 1.5, 1.6, 2.1], "600 K": [2.0, 2.0, 2.1, 2.6], "900 K": [2.7, 2.7, 2.7, 3.4]}, "seebeck_mass_in_electron_masses": {"300 K": [1.7, 1.8, 2.2, 2.5], "600 K": [2.2, 2.2, 2.2, 1.8], "900 K": [1.8, 1.8, 1.8, 1.4]}, "highest_power_factor_over_relaxation_time_1e10_W_per_m_K2_s": {"300 K": 11, "600 K": 16, "900 K": 15}, "doping_at_that_power_factor_per_cm3": {"300 K": 4e+20, "600 K": 4e+20, "900 K": 4e+20}, "seebeck_coefficient_at_that_power_factor_microvolt_per_K": {"300 K": -131, "600 K": -182, "900 K": -195}, "gap_of_these_bands_eV": 1.99}, "structure": {"cell": {"a": 10.953}, "sites": [["Cs", "8c", 0.25, 0.25, 0.25], ["Po", "4a", 0, 0, 0], ["Br", "24e", 0.2526, 0, 0]], "relaxed_in": "r²SCAN+rVV10", "starting_structure": "a calculated one from the Materials Cloud three-dimensional crystals database, as copied in the data set Massive Atomic Diversity"}, "ground_state": {"method": "r²SCAN+rVV10", "program": "dft", "energy_above_hull_meV_per_atom": 0, "magnetic_order": "none"}, "notes_on_the_results": {"notes": ["The bands have a gap of 1.99 eV, against a gap of 2.77 eV without spin–orbit coupling.", "Within 0.3 eV of their bottom, the conduction bands have minima at Γ (one valley) and at L (4 valleys, 0.08 eV higher). Valleys with a barrier of under 15 meV between them count as one."]}, "run_times": {"this_property": ["r²SCAN single point, 2 runs (9 atoms): 5 s (3×3×3 k-mesh) and 5 s (5×5×5 k-mesh) on 4 vCPUs (AMD EPYC).", "r²SCAN single point with band energies, 2 runs (9 atoms, 3×3×3 k-mesh): 6 s (bands at 13 k-points) and 7 s (bands at 22 k-points) on 4 vCPUs (AMD EPYC).", "r²SCAN+SOC single point with band energies, 2 runs (9 atoms, 3×3×3 k-mesh): 13 s (bands at 10 k-points) and 38 s (bands at 66 k-points) on 16 vCPUs (AMD EPYC).", "BoltzTraP2, band interpolation and Boltzmann transport (9 atoms, 12 bands, 40 irreducible k-points): 4 s on 4 vCPUs (Intel Xeon).", "BoltzTraP2, band interpolation and search for valleys (9 atoms, 12 bands, 40 irreducible k-points): 2 s on 4 vCPUs (Intel Xeon).", "Together these used 16 vCPU-minutes."]}}